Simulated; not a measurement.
{"formula": "MnIr3Al4", "space_group": "Pmmm", "property": "optical response and colour of a metal", "method": {"name": "r²SCAN", "program": "dft", "known_error": "In our tests on 21 metals, its reflectance near 633 nm missed the measured one by 4 percentage points in the median, but by 19 to 28 in copper, TiN and AuAl₂, and in an earlier test by 38 in VN."}, "notes": ["The spectrum is that of independent particles, without local fields or spin–orbit coupling. The free electrons' damping isn't calculated, but taken as 0.1 eV. The transitions between bands are smeared by 0.1 eV, and their lifetimes, which would smooth peaks and dips, are left out.", "A reflectance is a flat surface's at normal incidence, and the colour is that of its mirror reflection in daylight. They and ε are means over polarisations. The film is free-standing and has that mean ε, and the sunlight is AM1.5G. The sphere is far smaller than the wavelength, and a value for a range is a mean over photon energy.", "These are the figures of the magnetic order that is given, and can change much with that order. The plasma energy and colour can be far off if the moments are false.", "The lowest plasmon is taken as the first energy at which ε₁ rises through zero with an ε₂ under 2, or under 5 if that zero is sharp. The strongest peak of energy loss can lie far higher. Over 8 eV ε₁ often grazes zero, so the plasmon can be many eV wide, and another zero could have counted. Its energy hasn't been tested against measurement.", "The remaining notes are on the crystal's structure and ground state.", "r²SCAN can give a metal moments that are too large, or that the real one lacks, and can choose the wrong order."], "values": {"unscreened_plasma_energy_of_free_electrons_eV": 4.41, "least_unscreened_plasma_energy_over_polarisations_eV": 3.55, "polarisation_of_plasmon_and_onset": "along a", "lowest_plasmon_eV": 21.4, "interband_onset_eV": null, "reflectance_percent": {"450 nm": 40, "550 nm": 43, "633 nm": 49, "650 nm": 50}, "permittivity_at_633_nm": {"ε1": 0.28, "ε2": 14}, "interband_ε2": {"0.5 eV": 37, "0.75 eV": 32, "1 eV": 29, "1.25 eV": 27, "1.5 eV": 19, "2 eV": 13, "3 eV": 13, "5 eV": 7.7}, "colour_CIELAB": {"L*": 72, "a*": 4, "b*": 4, "C*": 6}, "sunlight_absorbed_by_an_opaque_piece_percent": 46, "daylight_through_a_10_nm_film_percent": 34, "width_of_hyperbolic_range_eV": 0.0, "absorption_of_a_small_sphere_in_water_um2_per_um3": {"400 to 700 nm": 16, "700 to 1350 nm": 6.3}, "mean_interband_ε2_from_800_to_2500_nm": 28}, "structure": {"cell": {"a": 2.989, "b": 4.235, "c": 8.507}, "sites": [["Mn", "1a", 0, 0, 0], ["Ir", "1c", 0, 0, 0.5], ["Ir", "2r", 0, 0.5, 0.2488], ["Al", "1f", 0.5, 0.5, 0], ["Al", "1h", 0.5, 0.5, 0.5], ["Al", "2s", 0.5, 0, 0.2508]], "relaxed_in": "r²SCAN", "starting_structure": "a calculated one from the Alexandria database"}, "ground_state": {"method": "r²SCAN", "program": "dft", "energy_above_hull_meV_per_atom": 59, "magnetic_order": "ferromagnetic"}, "notes_on_the_results": {"notes": ["The DFT code found the electrons' ground state again for the spectrum, with its own PAW datasets, at the structure that an earlier build had relaxed. The spectrum's ε₁ includes, at each photon energy, the part from the empty bands above those that are summed, and from the atoms' cores where their datasets allow that.", "The free electrons' plasma energy is 4.41 eV (5.2 along a, 4.4 along b and 3.6 along c). The plasmon is given for light polarised along a, where the crystal conducts best. That polarisation's ε₁ first rises through zero at 2.27 eV, but with an ε₂ of 9.0 that is too damped to count as a plasmon. The lowest zero that is sharp, or has little loss, is the plasmon at 21.40 eV.", "For light polarised along a, the ε₂ of the transitions between bands is already over 1 at 0.3 eV, the lowest energy that is looked at, so no onset is given. A clear window, in which it stays under 1 just above the plasmon, is looked for only where the plasmon lies under 5 eV.", "At 633 nm, by axis, ε is −4.5 + 12i along a, 3.6 + 15i along b and 1.7 + 15i along c. Depending on the polarisation, it reflects 54% along a, 45% along b and 47% along c, a contrast of 9 points.", "The absorption of a small sphere of it in water has no strong, clear peak between 0.5 and 5 eV, but rises to 50 μm² per μm³ by 5 eV. The sphere's plasmon needs ε₁ near −3.5 and a small ε₂.", "From 1.50 eV to 2.27 eV, ε₁ is negative for one polarisation and positive for another, and that is the widest of several such stretches. But to count as hyperbolic it has to be larger in size than ε₂ in both, and no such range is 0.05 eV wide. Within that stretch it comes nearest at 2.08 eV, where ε is −2.9 + 11i along a, 4.2 + 15i along b and 2.1 + 14i along c.", "ε₁ only grazes zero at the plasmon of 21.40 eV, so a small change in ε₁ would remove that crossing. At energies just above the plasmon it stays under 0.05, and it turns negative again at 22.01 eV. Its widest positive stretch after that is from 23.02 eV to the spectrum's end, at 24.00 eV."]}, "run_times": {"this_property": ["r²SCAN single point with independent-particle optics (8 atoms, 840 k-points, 55 empty bands, k·p interpolation between 420 of the k-points, spin-polarised): 40 s on 16 vCPUs (Intel Xeon)."]}}